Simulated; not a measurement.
{"formula": "Cr7C3", "space_group": "Pnma", "property": "relaxed structure and ground state", "method": {"name": "vdW-DF3-opt2", "program": "VASP 6.6.1", "in_general": "The crystal is relaxed with density functional theory in VASP, a plane-wave PAW code, using vdW-DF3-opt2, a nonlocal van der Waals functional, with spin. DFT starts from a learned potential's guess (PET-MAD or PET-OMat) where that lies near the starting structure, and from the starting structure too where the guess goes far. A few collinear magnetic orders are tried wherever a moment survives, and the relaxation keeps the starting symmetry unless such an order lowers it. All this is at 0 K, for perfectly ordered crystals, without zero-point energy, spin–orbit coupling or a Hubbard U. VASP gives the energies, forces and stresses, and our own optimiser moves the atoms and the cell, with the stress corrected for the finite cutoff."}, "structure": {"cell": {"a": 4.474, "b": 6.874, "c": 12.001}, "sites": [["Cr", "4c", 0.0562, 0.25, 0.1265], ["Cr", "4c", 0.2321, 0.25, 0.7059], ["Cr", "4c", 0.2509, 0.25, 0.9174], ["Cr", "8d", 0.0622, 0.0658, 0.3125], ["Cr", "8d", 0.2488, 0.0666, 0.5235], ["C", "4c", 0.4649, 0.25, 0.0618], ["C", "8d", 0.0277, 0.0348, 0.8419]], "relaxed_in": "vdW-DF3-opt2", "starting_structure": "a measured one from the Crystallography Open Database", "before_relaxation": {"space_group": "Pnma", "cell": {"a": 4.526, "b": 7.01, "c": 12.142}, "sites": [["Cr", "4c", 0.057, 0.25, 0.126], ["Cr", "4c", 0.25, 0.25, 0.706], ["Cr", "4c", 0.261, 0.25, 0.916], ["Cr", "8d", 0.056, 0.064, 0.311], ["Cr", "8d", 0.25, 0.065, 0.521], ["C", "4c", 0.459, 0.25, 0.062], ["C", "8d", 0.028, 0.029, 0.842]]}}, "values": {"volume_Å3_per_atom": 9.23, "density_g_per_cm3": 7.2, "formation_energy_eV_per_atom": -0.161, "band_gap_eV": 0.0, "magnetic_order": "none"}, "measured": ["Measured at an unlisted temperature: a = 4.526 Å, b = 7.010 Å and c = 12.142 Å (Annales de Chimie (Paris) 5, 461, 1970; COD 1009019). The relaxed volume is 4.2% smaller. In the measured cell, the relaxed fractional coordinates put every atom within 0.09 Å of its measured place."], "notes_on_the_results": {"notes": ["Relaxed Cr₇C₃: space group Pnma, 40 atoms in the primitive cell, 9.23 Å³ per atom, 7.20 g/cm³", "Neighbours: Cr1 and Cr4 have 3 C at 1.99 to 2.03 Å and 11 Cr at 2.53 to 2.70 Å. Cr2 has 4 C (2 at 2.07 and 2 at 2.39 Å, the nearest two 91° apart) and 11 Cr at 2.48 to 2.75 Å. Cr3 has 3 C (1 at 1.98 and 2 at 2.00 Å) and 12 Cr at 2.52 to 2.75 Å. Cr5 has 4 C (2 at 2.05 to 2.06 and 2 at 2.42 to 2.50 Å, the nearest two 146° apart) and 11 Cr at 2.47 to 2.67 Å. C1 and C2 have 8 Cr (6 at 1.98 to 2.07 and 2 at 2.39 to 2.50 Å).", "Formation energy: −0.161 eV per atom, from antiferromagnetic bcc Cr (space group Im-3m) and graphite (space group P6_3/mmc).", "Magnetism: no moments. No lower state came from starting with parallel or opposed spins.", "Band gap (vdW-DF3-opt2): none, so it is a metal. The density of states at the Fermi level, averaged over about 0.1 eV, is 0.82 per eV per atom."]}, "run_times": {"this_calculation": ["The learned potential PET-OMat, first guess at the structure, which DFT may not use (40 atoms): 16 s on 4 vCPUs (AMD EPYC).", "VASP, vdW-DF3-opt2 single point, 17 runs: from 7.5 min (40 atoms, 12 k-points, spin-polarised, light settings) to 86 min (80 atoms, 36 k-points, spin-polarised, light settings) on 32 vCPUs, summing to 6.6 h.", "The learned potential PET-OMat, finite-difference Hessian to precondition DFT's relaxation (40 atoms): 10 s on 4 vCPUs (Intel Xeon).", "VASP, vdW-DF3-opt2 relaxation (40 atoms, 60 k-points, 5 steps): 33 min on 32 vCPUs (Intel Xeon).", "VASP, vdW-DF3-opt2 single point with band energies (40 atoms, 120 k-points, bands at 90 k-points): 62 min on 32 vCPUs (AMD EPYC).", "Together these used 264 vCPU-hours."]}}